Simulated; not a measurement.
{"formula": "WSi2", "space_group": "P6_222", "property": "Pockels effect", "method": {"name": "r²SCAN perturbation theory for χ⁽²⁾, the Raman tensors, the Born charges and the vibrations at Γ, in a clamped cell at 0 K and at low optical frequency", "program": "The DFT code, with our own scripts for combining those by Veithen, Gonze and Ghosez's formula", "known_error": "The error of these figures isn't known, since our tests against measurement counted no such run."}, "notes": ["The values leave out spin–orbit coupling.", "The remaining notes are on the crystal's structure and ground state.", "A real form can lie above another if it is made at high pressure or temperature. DFT can also misrank two forms, as r²SCAN puts rutile above anatase, and hcp Co above bcc.", "In an intermetallic compound, boride, carbide or silicide of a transition metal, the gap in r²SCAN can be too wide as well as too narrow."], "caution": "Some of these results are doubtful; see the notes after them.", "values": {"largest_r_pm_per_V": null, "largest_n3r_pm_per_V": null, "largest_n3r_over_the_permittivity_along_the_field_pm_per_V": null}, "structure": {"cell": {"a": 4.579, "c": 6.609}, "sites": [["W", "3c", 0.5, 0, 0], ["Si", "6i", 0.1636, 0.3272, 0]], "relaxed_in": "r²SCAN", "starting_structure": "a calculated one from the Materials Project"}, "ground_state": {"method": "r²SCAN", "program": "dft", "energy_above_hull_meV_per_atom": 72, "magnetic_order": "none"}, "notes_on_the_results": {"notes": ["This run failed a check, so its figures are only in these notes, as calculated, and aren't given as values. In r²SCAN the gap is only 0.13 eV, which is too small for us to rely on a response of third order.", "The electrons' response keeps r²SCAN's own gap, which is about 0.5 eV on its k-mesh, though a mesh can miss the band edges. The cell is clamped, as above its acoustic resonances, so the part that a piezoelectric strain adds is left out.", "r in pm/V, with its electrons' and its ions' parts in brackets, and x along a and z along c: r₄₁ = +0.48 (0.00, +0.48), and symmetry gives the rest.", "The largest coefficient for any polarisation of the light and direction of the field is 0.48 pm/V, for light polarised at θ = 45° from z, at any φ, and a field at θ = 90° and at the light's φ plus 90°. The clamped permittivity along that field is 52.2.", "Of that coefficient, taken as positive, the electrons give 0.00 pm/V and the ions +0.48. The ions' largest parts come from the vibrations at 232 cm⁻¹ (+0.52 pm/V, with its kinetic energy 85% on Si and 15% on W), 163 cm⁻¹ (+0.20 pm/V, with 92% on W) and 356 cm⁻¹ (−0.14 pm/V, with 90% on Si and 10% on W).", "The electrons' refractive index n at low frequency is 5.142 for light polarised across c and 5.036 along it. A field E changes the refractive index n by −n³rE/2.", "The product n³r reaches 62.7 pm/V, for about the same light and field as r.", "The ratio of n³r to the clamped permittivity along the field reaches 1.20 pm/V, for about the same light and field as r.", "The k-points, the basis and the real-space grids leave an error of up to about 13% of the largest entry of χ⁽²⁾ or of the Raman tensors. That is the program's own bound, whose part from the k-points was 2 to 25 times the true error in our tests.", "The remaining notes are on the crystal's structure and ground state.", "The crystal lies 72 meV per atom above another structure of this formula, a measured one (COD 1532195) in space group I4/mmm."]}, "run_times": {"this_property": ["r²SCAN DFPT Raman tensors and χ⁽²⁾ with their ground state (9 atoms, 100 k-points, 1,152-point k-mesh for the field's response in a reduced basis): 11 min on 16 vCPUs (Intel Xeon).", "r²SCAN DFPT Γ-point phonons, permittivity and Born charges with their ground state (9 atoms, 245 k-points, 1,152-point k-mesh for the field's response in a reduced basis): 3.4 min on 16 vCPUs (AMD EPYC).", "Together these used 3.9 vCPU-hours."]}}